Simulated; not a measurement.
{"formula": "BiCdS2Br", "space_group": "C2/m", "property": "point defect", "of": {"defect": "S vacancy", "site": ["S", "4i", 0.3563, 0, 0.9464]}, "method": {"name": "HSE06 supercell at one k-point, with the atoms held where r²SCAN left them after a search in PBEsol, and corrected for its size", "program": "VASP 6.6.1, with our DFT code for the band gap and the permittivities, and pydefect 0.10.1 for the correction", "known_error": "Seven anion vacancies' levels were 0.5 eV from measured ones on average."}, "notes": ["In such a compound of Bi, HSE06's gap may be too wide as well as too narrow, and the levels' depths err with it.", "The remaining notes are on the crystal's structure and ground state.", "Without spin–orbit coupling, the gap in r²SCAN of a compound of Pb, Bi or Po can be far wider than the real one, as it is in PbTe and Bi₂Te₃.", "With spin–orbit coupling a gap in r²SCAN is usually too narrow, so it needn't be nearer the real one than the gap without."], "caution": "Some of these results are doubtful; see the notes after them.", "structure": {"cell": {"a": 13.073, "b": 4.03, "c": 9.656, "beta": 91.58}, "sites": [["Bi", "4i", 0.283, 0, 0.1941], ["Cd", "2a", 0, 0, 0], ["Cd", "2c", 0, 0, 0.5], ["S", "4i", 0.0812, 0, 0.7564], ["S", "4i", 0.3563, 0, 0.9464], ["Br", "4i", 0.3625, 0, 0.57]], "relaxed_in": "r²SCAN", "starting_structure": "a measured one from the Crystallography Open Database"}, "values": {"host_band_gap_eV": 2.58, "stable_charges": [2, 0], "further_charges_may_be_stable": true, "transition_levels": [{"charges": "+2/0", "above_valence_band_eV": 1.63, "below_conduction_band_eV": 0.95}]}, "ground_state": {"method": "r²SCAN", "program": "our DFT code", "energy_above_hull_meV_per_atom": 0, "magnetic_order": "none"}, "notes_on_the_results": {"notes": ["Charges from +2 to 0 were calculated, in a supercell of 50 atoms whose images lie 9.7 Å apart. There, at one mean-value k-point, away from Γ, VASP relaxed eight defect structures with PBEsol, and then, with r²SCAN, the best at each charge that the defect held. A relaxation stops, often at its first step in the second functional, once it is predicted to gain under 4 meV more in the first or 8 meV in the second, and that gain is counted. One that runs out of steps may have up to 50 meV left. The size correction (after Kumagai and Oba) uses a static permittivity of 15 to 53 by axis. Of two sites it is on the one that is lowest at a charge of +2, by 0.06 eV in PBEsol. Its other charges were started only there, and on another site its levels may differ.", "VASP then ran HSE06 on three of the defect's structures and on the perfect cell, with the atoms held. Those are the states that were stable in r²SCAN or might become so, and the hybrid hasn't tested any other charge. The valence-band top is the perfect cell's highest level, moved by r²SCAN's step from its k-point to the true top, and the gap of 2.6 eV is HSE06's by our DFT code. These values leave out spin–orbit coupling, which narrows the ground state's gap by 0.43 eV.", "As the Fermi level rises through the gap, the defect's charge seems to go from +2 to 0. (+2/0) lies 1.63 eV above the valence-band top and 0.95 eV below the conduction-band bottom. It takes more than one electron at once (negative U), and there the charge +1 lies 0.10 eV higher. No negative state was found to be stable in the gap.", "Counting from the valence-band top, the study from r²SCAN's energies, in the same gap, has (+2/0) at 1.63 eV.", "At a charge of +2, its 3 nearest Bi (at first 2.60 to 3.01 Å away) move by 0.1 to 0.7 Å outwards, and its 2 nearest Cd (at first 2.79 Å away) move about 0.25 Å outwards. At a charge of 0, its 3 nearest Bi (at first 2.60 to 3.01 Å away) move by up to 0.5 Å inwards, and its 2 nearest Cd (at first 2.79 Å away) move about 0.25 Å outwards.", "No run was made at a negative charge, since the search stops where PBEsol shows no level of the defect's own for more electrons, so such a state isn't ruled out.", "The study in r²SCAN has these doubts, which the hybrid hasn't tested. A separate search, for the crystal's doping limits, found this defect lower, with a formation energy at the valence-band top of 3.69 eV at a charge of −1 and 5.66 eV at −2, though perhaps on another site. So a stable charge or a level may be missing or wrong here."]}, "run_times": {"this_property": ["Our DFT code, r²SCAN single point, 2 runs (10 atoms): 8 s (40 k-points) and 15 s (162 k-points) on 4 vCPUs (AMD EPYC).", "Our DFT code, HSE06 single point with band energies (10 atoms, 48 k-points, bands at 1 k-point): 42 s on 16 vCPUs (AMD EPYC).", "Our DFT code, r²SCAN single point with band energies (10 atoms, 96 k-points, bands at 4 k-points): 19 s on 4 vCPUs (Intel Xeon).", "Our DFT code, r²SCAN DFPT Γ-point phonons, permittivity and Born charges with their ground state (10 atoms, 60 k-points, further k-points of its own for the field's response): 53 s on 16 vCPUs (AMD EPYC).", "pydefect, finite-size charge corrections, 9 runs: 1 to 4 s each on 4 vCPUs, summing to 21 s.", "Its runs, timed or not, include those on the perfect crystal, and the semilocal search for the defect's structures."]}}